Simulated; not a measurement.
{"material": "amorphous Sn₄₀Zn₃₆In₂₄ oxide", "nominal_atomic_percent": {"In": 9.52, "O": 60.32, "Sn": 15.87, "Zn": 14.29}, "how_its_cells_were_made": "The learned potential PET-MAD-S 1.6 cooled 6 melts of about 101 atoms (starting temperature 3500 to 4000 K) at 77 to 87 K/ps, with its pressure corrected to DFT's, to 45% of their starting temperature, and then to 300 K in a few ps. VASP, in r²SCAN+rVV10 without spin, then relaxed each glass's atoms and volume at 0 K. Springs kept the hot anions from pairing. So fast a quench leaves more disorder than a real glass has, and the composition may really crystallise or unmix.", "cell": "Number 5 of 6. One cell's values scatter about the glass's.", "atoms_in_the_cell": {"In": 10, "O": 61, "Sn": 16, "Zn": 14}, "structure": {"method": "A learned potential's quench, last relaxed in r²SCAN+rVV10 by our DFT code.", "cubic_cell_side_angstrom": 10.896, "positions_angstrom": {"In": [[3.04, 1.08, 6.1], [3.05, 2.7, 3.37], [5.75, 9.87, 6.32], [1.66, 5.82, 0.55], [9.17, 6.55, 2.62], [5.45, 2.08, 8.72], [3.56, 9.28, 3.56], [6.86, 5.09, 7.72], [4.43, 8.11, 0.47], [9.29, 2.83, 8.14]], "O": [[3.46, 2.34, 1.41], [5.48, 0.09, 9.59], [4.91, 3.64, 3.47], [1.38, 1.1, 0.0], [3.34, 6.63, 10.44], [0.61, 7.52, 1.17], [9.25, 0.97, 5.97], [6.7, 0.49, 5.03], [3.22, 9.54, 10.47], [2.88, 3.15, 5.53], [3.69, 0.64, 4.12], [10.84, 7.14, 3.88], [10.18, 0.9, 8.53], [6.0, 1.68, 1.73], [7.35, 9.77, 7.63], [4.7, 3.43, 10.23], [2.27, 8.85, 5.17], [5.3, 9.83, 2.44], [10.26, 9.2, 6.78], [8.23, 5.72, 4.27], [1.0, 1.24, 5.59], [8.55, 4.69, 8.84], [1.08, 2.2, 3.09], [7.43, 1.82, 8.19], [4.75, 0.63, 7.09], [9.13, 8.59, 1.71], [7.77, 3.67, 0.58], [2.4, 4.96, 2.41], [3.3, 1.56, 8.92], [5.14, 3.85, 7.6], [8.56, 6.36, 0.53], [3.76, 7.53, 2.36], [4.28, 8.87, 7.65], [10.42, 4.78, 1.63], [10.79, 6.12, 9.93], [6.46, 8.76, 0.1], [9.7, 6.6, 6.79], [3.94, 6.0, 7.43], [5.58, 5.58, 4.76], [5.04, 8.34, 5.09], [9.89, 1.65, 1.55], [1.42, 7.05, 7.09], [10.43, 10.07, 4.03], [1.99, 10.61, 7.51], [7.72, 3.81, 6.12], [10.73, 4.0, 7.16], [8.7, 8.5, 9.33], [6.98, 7.0, 6.84], [5.98, 5.93, 9.48], [5.29, 5.36, 1.45], [10.84, 9.82, 10.66], [3.02, 6.05, 4.82], [7.96, 8.81, 5.22], [7.91, 10.88, 2.68], [1.82, 9.94, 2.5], [10.86, 4.33, 4.46], [10.27, 2.94, 10.07], [8.28, 0.44, 10.76], [2.19, 4.35, 9.91], [6.96, 7.42, 2.82], [8.35, 2.87, 3.33]], "Sn": [[4.24, 5.69, 3.12], [7.24, 10.08, 9.59], [7.15, 9.17, 1.95], [9.41, 4.64, 10.67], [9.99, 7.96, 10.8], [10.34, 0.91, 10.54], [6.77, 7.16, 4.81], [8.61, 10.62, 4.56], [3.22, 7.57, 6.41], [2.71, 2.52, 10.54], [8.6, 8.17, 7.27], [10.31, 3.21, 2.88], [7.89, 1.85, 1.52], [4.13, 5.19, 9.26], [3.62, 10.43, 8.74], [0.07, 0.1, 6.93]], "Zn": [[5.52, 0.72, 3.32], [0.95, 3.26, 5.83], [0.3, 8.72, 2.76], [4.1, 4.6, 6.03], [7.41, 1.86, 6.25], [1.73, 10.12, 0.6], [6.75, 5.61, 0.3], [0.24, 5.82, 7.98], [5.18, 3.38, 1.32], [0.35, 7.88, 5.67], [0.95, 0.39, 3.64], [1.3, 5.76, 3.9], [6.92, 4.07, 4.23], [9.4, 4.96, 5.73]]}}, "density": {"method": "The volume that VASP's r²SCAN+rVV10 gave after the learned potential's quench.", "known_error": "It was 4% from the measured density (root mean square) in 45 oxide glasses and dense films.", "g_per_cm3": 6.34}, "thermal_conductivity": {"method": "Calculated by the harmonic theory of Allen and Feldman, in r²SCAN+rVV10 without spin, by our plane-wave PAW DFT code. That relaxed the cell's atoms again at its volume, to 0.003 eV/Å, and found its force constants by perturbation theory, at 500 eV and Γ. They were interpolated to 4×4×4 wavevectors, with the long-ranged forces of the Born charges. A mode's diffusivity sums its couplings to the others by the heat flux, and we gave that sum's delta function a Gaussian's standard deviation of 0.98 meV, which is four spacings of the lower half of the modes. The modes have Bose–Einstein statistics, and the structure is frozen at every temperature. Anharmonicity, the long free paths of sound waves, any electrons' heat and a film's interfaces are left out.", "known_error": "It usually reads low, and it failed its check on films. For about 55 bulk oxide glasses at room temperature, it gave a median 0.8 of the measured value, and 0.65 to 1.1 for eight in ten. About a quarter of those were measured as diffusivities, which we multiplied by our own heat capacities. For 19 oxide and nitride films the median was 0.8 too, but that range was 0.5 to 1.6, and it predicted the changes between one laboratory's films no better than assuming none. In–Zn and In–Ga–Zn oxides read 0.45 to 0.75, and no oxide of Hf or Zr could be checked. Other temperatures are nearly unchecked, and the cold values can be much lower still, as Si₃N₄'s was at 100 K.", "cautions": ["Some of these results are doubtful; see the notes after them."], "at_300_k_w_per_m_k": 0.75, "along_x_y_and_z_at_300_k_w_per_m_k": [0.766, 0.75, 0.735], "by_temperature_w_per_m_k": {"100 K": 0.438, "150 K": 0.566, "200 K": 0.652, "250 K": 0.71, "300 K": 0.75, "400 K": 0.799, "500 K": 0.826, "600 K": 0.842}, "notes_on_the_results": {"cautions": ["In this cell, the Bragg reflections are near or over our limit for a glass, so there may be some crystalline order."]}}, "dielectric_response": {"method": "Perturbation theory in r²SCAN+rVV10 by our DFT code, on a shifted 2×2×2 mesh, with the ions' part from the harmonic modes at Γ. One soft mode can dominate that part in a cell.", "known_error": "These weren't themselves checked against measurements. In 356 oxide cells both constants were a median 2% above those of a method in VASP, whose static constant erred by about 25% against measured oxides. That one was 1.6 to 1.8 times too high for five of nine films with much La or Zr, and only 0.4 to 0.6 of the four highest measured constants, those of Nb₂O₅, SrTa₂O₆, LaLuO₃ and a bismuth borate.", "electronic_dielectric_constant": 4.29, "static_dielectric_constant": 15.2, "mean_born_charges_e": {"In": 3.26, "O": -2.08, "Sn": 3.98, "Zn": 2.19}}, "run_times": ["r²SCAN+rVV10 relaxation, perturbation theory with a field and Allen–Feldman sums in our DFT code (101 atoms): 790 s on 16 vCPUs (AMD EPYC)."]}